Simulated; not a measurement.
{"formula": "Ca2MnBr6", "space_group": "P-31m", "property": "band gap", "method": {"name": "HSE06, without phonons or spin–orbit coupling", "program": "dft"}, "notes": ["Whether the gap is direct is judged in the zone of the magnetic cell, which is twice as large as the crystal's primitive cell and folds its bands.", "Excitations within a partly filled d shell can absorb light far below this gap.", "The remaining notes are on the crystal's structure and ground state.", "r²SCAN+U+rVV10 can choose the wrong magnetic order, or give one to a crystal that really has none."], "caution": "The crystal's structure or ground state is in some doubt; see the notes after the results.", "structure": {"cell": {"a": 7.089, "c": 6.297}, "sites": [["Ca", "2c", "1/3", "2/3", 0], ["Mn", "1a", 0, 0, 0], ["Br", "6k", 0.3153, 0, 0.2464]], "relaxed_in": "r²SCAN+U+rVV10 (U = 1.7 eV on Mn)", "starting_structure": "a guess, made by putting other elements into another crystal's structure, and relaxing or resizing it with learned potentials"}, "values": {"band_gap_eV": 5.07, "gap_type": "indirect, but nearly direct", "least_direct_gap_eV": 5.09, "sizes_of_the_largest_moments_within_atomic_spheres_μB": {"Mn": 4.58}}, "ground_state": {"method": "r²SCAN+U+rVV10", "program": "dft", "energy_above_hull_meV_per_atom": 11, "band_gap_eV": 4.33, "magnetic_order": "antiferromagnetic", "kind_of_order_is_decided_in_this_method": false}, "notes_on_the_results": {"notes": ["The remaining notes are on the crystal's structure and ground state.", "The magnetic order is undecided, since the lowest states are too close to rank with confidence.", "The gap depends on the order: in r²SCAN+U+rVV10 and on the same k-points, another state, with a net moment of 5.0 μB per formula unit, has a gap that is 0.18 eV narrower."], "on_the_method": {"known_error": "We have no test on such salts of divalent manganese, and in our tests on ten ionic halides without moments, to which it gave 4 to 6 eV, HSE06 was 1.1 to 2.6 eV narrower than the measured band gap."}}, "run_times": {"this_property": ["HSE06 single point with band energies (18 atoms, 12 k-points, bands at 3 k-points, spin-polarised): 33 s on 16 vCPUs (AMD EPYC)."]}}